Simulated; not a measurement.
{"material": "amorphous SiO₂/largely crystalline HfO₂ with an oxide layer of 50% La and 50% Sm", "family": "dipole layers between amorphous silica and largely crystalline hafnia", "design": {"dopant": "La", "codopant": "Sm", "share": 50}, "added_cations_1e14_per_cm2": {"La": 3.63, "Sm": 3.63}, "method": "Learned potentials made this structure. NEP89 quenched the two films, and PET-MAD relaxed them, and then, with every mass set to 25 u, melted the middle of the stack at 5000 K, held it at 3200 K for 4.5 ps, cooled it to 1400 K in 9 ps and then to 100 K, and relaxed it. r²SCAN in our DFT code at 500 eV (PAW, Γ point, dipole correction) then relaxed it for up to 12 steps, towards 0.12 eV/Å. Atoms tagged 0 stayed where the potentials put them, and those tagged 2 moved as one body. The undoped stacks' and crystalline oxides' values were calculated beforehand in our DFT code, with the same PAW files. A threshold shift is the vacuum step of a blank, which is the same stack with a layer of HfO₂, less this stack's. The learned potential is poor for open 4f shells, so it melted Y in place of Sm, and only the DFT relaxation tells the two apart. There Sm is trivalent, with its 4f electrons held in the core, so their levels are left out of the gap.", "check_against_measurements": "This method missed its check: for six elements, differences between mean shifts were 0.32 V off, where 0.25 was allowed and predicting no change gives 0.44. That supports a large change's direction, and not its size. The other quantities are unchecked. No measured shift was compared for Sm.", "limits": "There is no silicon channel, gate metal or fixed charge, and the layer was put at the interface by hand. The potentials have no explicit long-range electrostatics. PET-MAD's energies favour large dipoles more than r²SCAN's do, so it probably exaggerates differences between layers. The slab's free faces can set its gap. The melt's height is fixed by an assumed volume for each oxide, which the added thickness mostly repeats.", "note": "This is one small glass. Its step scatters from glass to glass by 0.6 to 1.2 V, depending on the layer, so only the mean of many is a prediction. A state's shares are as our DFT code divides it among the atoms, and another division would give other shares.", "caution": "Some of these results are doubtful; see the notes after them.", "zero_of_the_shifts": "The blank only adds HfO₂ to HfO₂, which should shift nothing, yet its vacuum step lies 0.26 ± 0.05 V from that of the stack with no layer, for an unknown cause. So the zero of these shifts is unsure by about that much, and those from the blank were mostly more negative than the measured ones.", "threshold_shift_of_all_cells_V": {"mean": -0.546, "standard_error": 0.072, "cells": 128, "mean_from_the_stack_with_no_layer": -0.282}, "r2SCAN": {"vacuum_step_hafnia_less_silica_eV": 0.588, "slab_gap_eV": 2.873, "highest_filled_state_shares": {"O": 0.96, "Si": 0.0, "Hf": 0.04, "La": 0.0, "Sm": 0.0}, "lowest_empty_state_shares": {"O": 0.1, "Si": 0.02, "Hf": 0.0, "La": 0.88, "Sm": 0.0}, "threshold_shift_V": -2.206, "largest_force_left_eV_per_angstrom": 0.098, "dopants": {"La": {"effective_coordination_number": 5.51, "oxygen_bond_angstrom": 2.44, "share_of_its_oxygens_on_Si": 0.91, "share_of_its_oxygens_on_Hf": 0.3}, "Sm": {"effective_coordination_number": 5.8, "oxygen_bond_angstrom": 2.354, "share_of_its_oxygens_on_Si": 0.65, "share_of_its_oxygens_on_Hf": 0.61}}, "Si_O_Si_bridges": 34, "oxygens_on_one_Si": 28, "O_O_bonds": 0}, "structure_from_the_learned_potentials": {"cell_angstrom": [10.5, 10.5, 30.0], "elements": "O O O O O O Si Si O Si Si O Si Si O O O Si O O O O O Si O Si O O O O O O Si O O Si Si Si O Si O O O O Si O O O Si O O Si Si Si O Si O O O Si O Si O O O Si O O O Si O O O Hf O Hf O O Hf O O O O O Hf Hf O O O O O O Hf O Hf O O O O Hf O O O O O O Hf Hf Hf Hf O O Hf O O O Hf Hf O O O Hf O O O Hf Hf Hf O Hf O O O Hf Hf O O Hf O O O O O Hf La O O O Sm La O Sm O O Sm Sm La O O O O La O O", "tags": "01001011010111000000111110000110010111011001010100001110001000111111111121122112221212221211211211112221111212112222212221212222212112111211211111111111111111111111", "positions_angstrom": [[6.141, 8.973, 7.704], [0.055, 10.11, 13.533], [9.391, 1.949, 9.464], [10.166, 5.298, 6.658], [0.726, 7.685, 10.268], [6.963, 2.756, 8.817], [8.373, 3.234, 9.662], [9.868, 4.963, 15.455], [1.742, 6.793, 5.886], [4.294, 8.723, 10.961], [8.683, 5.002, 7.264], [8.725, 0.254, 11.493], [8.476, 10.079, 17.19], [3.934, 6.822, 15.636], [5.403, 3.307, 6.859], [3.148, 7.397, 8.063], [1.824, 9.548, 8.387], [3.17, 6.574, 6.658], [3.683, 3.306, 8.837], [4.172, 9.455, 9.453], [3.646, 0.633, 13.304], [8.092, 8.002, 20.029], [8.982, 7.578, 11.858], [3.478, 3.765, 10.561], [2.963, 8.774, 11.772], [0.199, 6.823, 6.408], [8.494, 9.266, 6.98], [4.538, 7.1, 5.93], [6.724, 8.22, 5.409], [3.563, 2.302, 11.38], [7.567, 5.539, 13.009], [7.877, 6.436, 7.043], [0.592, 8.653, 8.974], [2.349, 4.627, 11.23], [10.077, 9.801, 9.458], [9.08, 0.407, 9.955], [0.032, 6.956, 11.547], [1.833, 10.423, 17.501], [7.638, 0.006, 9.218], [8.293, 6.064, 11.676], [2.646, 7.727, 16.067], [3.407, 5.007, 6.91], [8.854, 4.558, 8.838], [9.791, 5.461, 11.279], [5.357, 8.448, 6.347], [6.12, 1.398, 12.972], [4.016, 9.436, 6.689], [1.026, 6.966, 12.795], [8.147, 7.855, 6.198], [7.968, 3.675, 6.579], [6.979, 1.038, 6.871], [7.304, 10.127, 7.692], [5.207, 0.075, 13.295], [5.593, 5.812, 10.277], [9.368, 2.706, 19.03], [4.506, 4.257, 7.825], [0.11, 7.644, 7.81], [5.345, 5.358, 8.739], [1.017, 2.658, 16.322], [3.329, 9.028, 8.138], [9.567, 7.525, 5.43], [6.842, 2.643, 7.207], [7.75, 3.151, 11.145], [1.534, 2.146, 13.46], [4.915, 7.223, 10.707], [9.022, 10.467, 13.109], [4.963, 4.451, 10.98], [0.888, 5.478, 15.206], [5.366, 9.763, 11.786], [3.086, 2.166, 13.078], [9.544, 3.68, 14.535], [3.813, 3.406, 13.83], [10.397, 3.602, 24.589], [4.42, 7.371, 20.618], [4.499, 1.665, 15.904], [10.395, 10.292, 23.064], [5.146, 9.174, 22.777], [6.899, 5.067, 20.994], [8.631, 6.114, 20.389], [5.145, 6.452, 22.577], [5.146, 3.923, 22.767], [6.894, 3.603, 24.587], [6.706, 3.697, 15.564], [8.645, 9.178, 22.771], [4.817, 3.578, 16.062], [6.895, 5.041, 23.057], [10.398, 6.408, 24.529], [10.393, 1.159, 24.541], [5.386, 7.284, 16.255], [1.644, 9.173, 22.772], [10.27, 5.059, 21.003], [3.551, 5.075, 20.935], [1.645, 7.7, 24.161], [10.471, 7.095, 19.61], [5.279, 4.126, 20.021], [8.646, 3.928, 22.775], [9.149, 8.588, 17.471], [10.236, 0.046, 20.846], [1.48, 5.173, 18.317], [0.625, 3.293, 18.13], [5.153, 1.202, 22.58], [8.645, 6.455, 22.575], [3.392, 8.848, 24.591], [5.235, 6.196, 19.315], [9.166, 0.691, 16.276], [3.41, 10.44, 20.927], [5.268, 0.532, 20.149], [1.645, 2.454, 24.166], [8.461, 1.419, 20.4], [5.145, 7.702, 24.164], [2.606, 7.381, 20.045], [5.309, 8.869, 19.65], [10.398, 5.039, 23.058], [3.396, 6.406, 24.533], [1.65, 6.45, 22.575], [10.394, 8.85, 24.588], [3.395, 10.287, 23.063], [9.828, 9.027, 19.524], [6.895, 6.409, 24.532], [6.896, 8.851, 24.59], [8.646, 1.207, 22.58], [2.226, 1.594, 20.469], [1.647, 3.92, 22.771], [5.415, 3.836, 17.998], [3.397, 3.6, 24.588], [3.396, 5.038, 23.058], [8.645, 7.705, 24.159], [5.147, 2.455, 24.162], [3.398, 1.158, 24.532], [5.057, 10.474, 16.651], [1.642, 1.2, 22.583], [9.71, 4.451, 17.029], [7.859, 5.682, 18.581], [6.896, 10.293, 23.065], [0.164, 1.519, 14.968], [7.021, 0.075, 20.992], [4.066, 2.354, 20.209], [8.646, 2.454, 24.166], [3.681, 5.227, 15.902], [6.826, 2.578, 20.036], [6.9, 1.16, 24.54], [1.487, 3.362, 20.063], [3.385, 9.991, 17.513], [1.602, 5.636, 20.264], [0.674, 7.052, 17.161], [8.937, 6.311, 15.44], [8.551, 0.099, 18.776], [5.279, 9.656, 14.589], [6.637, 7.611, 18.284], [2.109, 8.956, 13.873], [0.972, 9.29, 18.286], [7.656, 3.267, 13.562], [5.713, 0.828, 18.279], [8.916, 1.475, 13.704], [7.721, 3.677, 17.79], [2.355, 5.234, 13.548], [5.887, 1.516, 10.715], [3.818, 6.895, 13.986], [7.18, 5.992, 10.485], [7.932, 9.458, 13.682], [1.37, 0.042, 15.928], [7.209, 7.583, 14.55], [6.979, 9.53, 16.767], [1.638, 1.258, 18.515]]}, "structure_after_r2SCAN": {"cell_angstrom": [10.5, 10.5, 30.0], "elements": "O O O O O O Si Si O Si Si O Si Si O O O Si O O O O O Si O Si O O O O O O Si O O Si Si Si O Si O O O O Si O O O Si O O Si Si Si O Si O O O Si O Si O O O Si O O O Si O O O Hf O Hf O O Hf O O O O O Hf Hf O O O O O O Hf O Hf O O O O Hf O O O O O O Hf Hf Hf Hf O O Hf O O O Hf Hf O O O Hf O O O Hf Hf Hf O Hf O O O Hf Hf O O Hf O O O O O Hf La O O O Sm La O Sm O O Sm Sm La O O O O La O O", "tags": "01001011010111000000111110000110010111011001010100001110001000111111111121122112221212221211211211112221111212112222212221212222212112111211211111111111111111111111", "positions_angstrom": [[6.141, 8.973, 7.704], [0.051, 10.113, 13.46], [9.391, 1.949, 9.464], [10.166, 5.298, 6.658], [0.746, 7.656, 10.227], [6.963, 2.756, 8.817], [8.374, 3.232, 9.656], [9.878, 4.976, 15.394], [1.742, 6.793, 5.886], [4.273, 8.705, 10.948], [8.683, 5.002, 7.264], [8.701, 0.278, 11.472], [8.541, 10.088, 17.068], [3.981, 6.85, 15.475], [5.403, 3.307, 6.859], [3.148, 7.397, 8.063], [1.824, 9.548, 8.387], [3.17, 6.574, 6.658], [3.683, 3.306, 8.837], [4.172, 9.455, 9.453], [3.648, 0.598, 13.224], [8.174, 7.996, 19.938], [8.985, 7.627, 11.747], [3.486, 3.76, 10.529], [2.907, 8.795, 11.683], [0.199, 6.823, 6.408], [8.494, 9.266, 6.98], [4.538, 7.1, 5.93], [6.724, 8.22, 5.409], [3.58, 2.29, 11.322], [7.517, 5.633, 12.923], [7.877, 6.436, 7.043], [0.592, 8.653, 8.974], [2.34, 4.628, 11.138], [10.077, 9.801, 9.458], [9.082, 0.411, 9.952], [0.024, 6.968, 11.511], [1.896, 10.44, 17.38], [7.638, 0.006, 9.218], [8.28, 6.125, 11.606], [2.7, 7.758, 15.914], [3.407, 5.007, 6.91], [8.854, 4.558, 8.838], [9.773, 5.475, 11.27], [5.357, 8.448, 6.347], [6.116, 1.354, 12.9], [4.016, 9.436, 6.689], [0.993, 7.006, 12.765], [8.147, 7.855, 6.198], [7.968, 3.675, 6.579], [6.979, 1.038, 6.871], [7.304, 10.127, 7.692], [5.206, 0.038, 13.246], [5.587, 5.811, 10.276], [9.474, 2.643, 18.933], [4.506, 4.257, 7.825], [0.11, 7.644, 7.81], [5.345, 5.358, 8.739], [1.127, 2.704, 16.178], [3.329, 9.028, 8.138], [9.567, 7.525, 5.43], [6.842, 2.643, 7.207], [7.727, 3.172, 11.114], [1.556, 2.164, 13.332], [4.888, 7.209, 10.695], [9.017, 10.482, 13.08], [4.966, 4.449, 10.975], [0.876, 5.544, 15.157], [5.36, 9.714, 11.755], [3.118, 2.138, 13.008], [9.605, 3.709, 14.431], [3.879, 3.353, 13.751], [10.456, 3.592, 24.436], [4.453, 7.397, 20.47], [4.561, 1.644, 15.761], [10.454, 10.283, 22.91], [5.205, 9.164, 22.623], [6.964, 5.064, 20.858], [8.696, 6.098, 20.26], [5.204, 6.442, 22.424], [5.205, 3.913, 22.614], [6.952, 3.593, 24.433], [6.646, 3.731, 15.512], [8.704, 9.168, 22.618], [4.767, 3.574, 15.984], [6.954, 5.031, 22.904], [10.457, 6.399, 24.376], [10.452, 1.149, 24.387], [5.418, 7.266, 16.123], [1.704, 9.163, 22.619], [10.329, 5.034, 20.848], [3.596, 5.072, 20.8], [1.704, 7.69, 24.008], [10.537, 7.096, 19.483], [5.308, 4.129, 19.93], [8.705, 3.918, 22.622], [9.188, 8.586, 17.346], [10.303, 0.048, 20.7], [1.531, 5.161, 18.174], [0.686, 3.283, 18.008], [5.212, 1.192, 22.426], [8.704, 6.445, 22.421], [3.451, 8.839, 24.438], [5.304, 6.199, 19.227], [9.252, 0.725, 16.198], [3.452, 10.436, 20.775], [5.315, 0.535, 20.012], [1.704, 2.444, 24.012], [8.521, 1.406, 20.28], [5.204, 7.692, 24.01], [2.676, 7.341, 19.795], [5.349, 8.892, 19.506], [10.457, 5.029, 22.904], [3.455, 6.396, 24.38], [1.709, 6.44, 22.422], [10.453, 8.84, 24.435], [3.454, 10.277, 22.91], [9.881, 9.024, 19.401], [6.954, 6.399, 24.379], [6.955, 8.841, 24.436], [8.706, 1.197, 22.427], [2.27, 1.59, 20.339], [1.706, 3.911, 22.618], [5.319, 3.831, 17.905], [3.456, 3.59, 24.435], [3.455, 5.029, 22.905], [8.704, 7.695, 24.006], [5.206, 2.445, 24.009], [3.457, 1.148, 24.379], [5.117, 10.493, 16.562], [1.7, 1.19, 22.429], [9.749, 4.403, 16.933], [7.936, 5.644, 18.464], [6.955, 10.283, 22.911], [0.222, 1.56, 14.874], [7.066, 0.077, 20.843], [4.12, 2.343, 20.091], [8.705, 2.445, 24.013], [3.68, 5.255, 15.707], [6.899, 2.604, 19.891], [6.959, 1.15, 24.387], [1.576, 3.368, 19.92], [3.447, 10.004, 17.424], [1.663, 5.618, 20.124], [0.765, 7.065, 17.092], [8.891, 6.273, 15.356], [8.586, 0.082, 18.653], [5.26, 9.617, 14.528], [6.736, 7.607, 18.134], [2.108, 8.969, 13.815], [1.008, 9.323, 18.146], [7.624, 3.307, 13.519], [5.813, 0.879, 18.148], [8.933, 1.486, 13.67], [7.709, 3.565, 17.708], [2.372, 5.22, 13.5], [5.879, 1.476, 10.686], [3.899, 6.946, 13.832], [7.177, 6.033, 10.411], [7.902, 9.488, 13.608], [1.446, 0.078, 15.804], [7.2, 7.584, 14.473], [7.052, 9.581, 16.589], [1.706, 1.278, 18.369]]}, "notes_on_the_results": {"known_limit": "Where our DFT code holds a lanthanide's 4f shell in the core, it uses pslibrary's PAW files with an added f projector. That projector was set by agreement with VASP, so a repeat in VASP isn't wholly independent. "}, "run_times": ["melt and quench of 2 cells with the learned potential PET-MAD, 64 runs (164 atoms): 2,513 to 6,662 s each on 4 vCPUs (AMD EPYC, Intel Xeon).", "r²SCAN relaxation in our DFT code, 128 runs (164 atoms): 166 to 1,082 s each on 16 vCPUs (AMD EPYC, Intel Xeon).", "HSE06 single point in our DFT code, 4 runs (164 atoms): 564 to 1,004 s each on 16 vCPUs (AMD EPYC, Intel Xeon)."]}